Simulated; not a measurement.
{"material": "amorphous Ge₁₄P₉Te₅₀S₂₇", "family": "selector and phase-change alloys", "design": {"base": "Te", "second": "Ge", "second_percent": 14, "third": "S", "third_percent": 27, "fourth": "P", "fourth_percent": 9}, "nominal_atomic_percent": {"Ge": 14.0, "P": 9.0, "S": 27.0, "Te": 50.0}, "method": "One cell of this glass, which learned potentials quenched from the melt and DFT then relaxed. One cell's values scatter about the glass's. The melts were cooled under a load, which was chosen to bring six trial glasses near their measured densities. So fast a quench leaves more disorder than a real glass has, and the composition may really crystallise or unmix. VASP then calculated the cells in r²SCAN+rVV10 at one k-point, without spin. A cell counts as relaxed if no force is over 0.15 eV/Å. A learned potential proposes how the ions follow a strain or a field, and directions in which it slides are pinned. That can leave one cell's modulus a fifth too high. The moduli are Voigt's averages, an upper bound. Neighbours are counted within 0.4 Å of the sum of their covalent radii but not across four-membered rings, and their means are over the atoms. The mean bond length averages each kind of bond's median. The formation energy is from the elements' crystals and molecules, whose runs had their own cutoff and k-meshes, with no correction. The electrons' responses are plain r²SCAN's. The spectrum is of independent electrons on a finer mesh, with the empty bands raised by HSE06's shift. Tauc's line is fitted where α is 100,000 to 400,000 per cm. The index is at 1550 nm, from that spectrum alone. The index leaves out the defects' absorption, below the Tauc gap or under 0.25 eV in r²SCAN. A nearly gapless cell's index can be a fifth from the others'.", "check_against_measurements": {"summary": "Against measurements on chalcogenide films and glasses, this method's mean error, and its root-mean-square error in a change, were: density 3% low and 4% (32 cases, and 1 with no value); Young's modulus 14% low and 20% (32 cases); index 7% high and 11% (18 cases); dielectric constant κ 4% high and 24% (8 cases, and 2 with no value); Tauc gap 22% low and 29% (27 cases). Over amorphous materials of all sorts, they were 1% high and 2% for 50 bond lengths, and 1% high and 13% for 53 coordination numbers. Between like materials the Tauc gap did no better than predicting no change. There were too few cases to judge dielectric constant κ. No formation energy or thermal conductivity was compared.", "properties": {"density": {"bar": "met", "least_change_taken_as_resolved": "10%"}, "Young's modulus": {"bar": "missed, with an error in a change of 20%, against a bar of 13% and 44% for predicting no change", "least_change_taken_as_resolved": "22%"}, "refractive index": {"bar": "missed, with an error in a change of 11%, against a bar of 3.5% and 22% for predicting no change", "least_change_taken_as_resolved": "13%"}, "mean bond length": {"bar": "missed, with an error in a change of 2.7% among films, against a bar of 2% and 22% for predicting no change", "least_change_taken_as_resolved": "4%"}, "mean coordination number": {"bar": "missed, with an error in a change of 13% (15% among films), against a bar of 10% and 69% for predicting no change", "least_change_taken_as_resolved": "17%"}}, "failed": {"Tauc gap, between like materials": "an error in a change of 29%, against a bar of 9% and 24% for predicting no change"}}, "atoms_in_the_cell": {"Ge": 14, "P": 8, "S": 27, "Te": 49}, "density_g_per_cm3": 4.511, "youngs_modulus_gpa": 16.638, "mean_coordination": 2.449, "mean_bond_length_angstrom": 2.498, "formation_energy_ev_per_atom": -0.022, "static_dielectric_constant": 16.826, "refractive_index": 3.454, "tauc_gap_ev": 0.98, "bulk_modulus_gpa": 11.394, "shear_modulus_gpa": 6.62, "electronic_dielectric_constant": 10.887, "hse06_gap_between_levels_at_gamma_ev": 0.794, "failures": [], "structure_from_the_learned_potential": {"cubic_cell_side_angstrom": 14.417, "positions_angstrom": {"Ge": [[10.65, 6.381, 9.724], [5.281, 12.143, 6.535], [7.34, 2.636, 10.133], [12.81, 7.737, 2.817], [2.925, 9.2, 2.11], [5.185, 7.161, 5.437], [11.423, 11.96, 5.851], [11.205, 12.088, 2.843], [12.849, 13.722, 0.399], [1.496, 11.43, 4.141], [1.382, 1.537, 13.724], [9.549, 14.3, 0.592], [10.248, 6.057, 1.656], [2.167, 12.456, 0.855]], "P": [[5.664, 4.626, 8.011], [7.649, 1.794, 13.114], [11.269, 6.725, 13.055], [7.844, 10.135, 13.027], [10.451, 2.372, 8.703], [5.012, 8.61, 13.919], [6.019, 13.633, 4.074], [11.583, 8.619, 14.272]], "S": [[1.147, 13.126, 2.719], [7.009, 8.142, 13.328], [10.184, 8.327, 1.42], [12.98, 6.07, 12.333], [6.949, 0.858, 5.204], [0.032, 9.831, 4.08], [6.259, 13.261, 8.227], [6.816, 11.839, 4.906], [6.187, 1.406, 11.598], [12.657, 11.652, 1.223], [4.818, 8.093, 1.621], [12.261, 5.454, 2.303], [7.654, 14.192, 13.833], [2.052, 10.274, 0.34], [10.755, 10.458, 4.286], [11.141, 14.17, 13.442], [4.2, 13.681, 5.23], [9.228, 12.525, 1.905], [3.562, 10.681, 3.625], [12.138, 13.511, 4.33], [6.352, 2.628, 8.123], [6.371, 2.933, 14.396], [10.081, 7.587, 11.577], [10.032, 5.284, 13.97], [13.479, 8.285, 0.649], [9.116, 1.283, 9.971], [6.165, 5.04, 6.013]], "Te": [[7.623, 5.001, 11.205], [12.251, 7.975, 8.444], [1.594, 1.768, 4.849], [6.096, 11.076, 0.132], [13.616, 2.897, 14.034], [0.417, 3.458, 10.76], [13.212, 1.41, 1.933], [2.872, 1.58, 1.404], [13.379, 6.129, 6.687], [2.75, 2.265, 11.661], [1.382, 8.01, 7.545], [13.416, 11.178, 7.365], [12.23, 0.555, 9.041], [1.067, 12.724, 6.403], [1.075, 11.007, 10.025], [0.021, 2.015, 8.422], [3.949, 3.164, 5.106], [14.241, 3.784, 4.129], [1.799, 6.96, 10.47], [9.781, 2.073, 1.975], [13.472, 10.083, 11.772], [8.388, 6.453, 8.485], [4.596, 4.582, 2.702], [9.665, 8.023, 6.381], [0.569, 13.4, 13.26], [11.327, 11.65, 11.258], [1.686, 6.312, 13.273], [4.341, 13.871, 0.464], [4.903, 5.84, 10.79], [3.156, 4.043, 8.157], [4.412, 5.879, 13.52], [8.152, 5.437, 3.075], [9.504, 12.915, 7.316], [1.225, 7.557, 3.361], [9.303, 0.391, 5.171], [7.817, 7.936, 4.243], [12.069, 2.519, 5.415], [11.443, 3.989, 10.45], [4.636, 12.212, 11.705], [5.695, 8.478, 7.75], [1.999, 5.038, 2.014], [9.884, 10.335, 9.304], [7.177, 11.065, 10.736], [2.54, 5.899, 6.203], [4.178, 13.722, 9.378], [3.651, 10.257, 7.3], [6.994, 2.139, 2.202], [10.886, 4.944, 5.964], [3.03, 9.468, 11.144]]}}, "structure_relaxed_by_dft": {"cubic_cell_side_angstrom": 14.558, "positions_angstrom": {"Ge": [[10.726, 6.524, 9.891], [5.207, 12.082, 6.698], [7.766, 2.69, 10.058], [12.871, 7.645, 2.869], [2.826, 9.067, 2.072], [5.145, 7.125, 5.66], [11.576, 12.27, 5.696], [11.362, 12.291, 2.701], [13.027, 13.887, 0.306], [1.497, 11.342, 4.093], [1.47, 1.536, 13.869], [9.687, 14.46, 0.371], [10.31, 6.081, 1.642], [2.103, 12.326, 0.784]], "P": [[6.075, 4.508, 7.947], [7.723, 1.713, 13.051], [11.296, 6.875, 13.222], [7.985, 9.842, 13.517], [11.001, 2.469, 8.902], [5.102, 8.518, 14.168], [6.206, 13.224, 4.125], [11.602, 8.737, 14.514]], "S": [[1.114, 13.025, 2.659], [7.103, 7.875, 13.865], [10.222, 8.362, 1.509], [13.055, 6.285, 12.568], [6.877, 0.477, 5.106], [0.039, 9.727, 4.13], [6.053, 13.378, 8.338], [6.928, 11.598, 5.317], [6.455, 1.408, 11.365], [12.743, 11.776, 1.041], [4.715, 7.918, 1.637], [12.349, 5.415, 2.144], [7.835, 14.239, 13.675], [2.0, 10.121, 0.267], [10.792, 10.74, 4.193], [11.358, 14.392, 13.434], [4.278, 13.441, 5.09], [9.368, 12.77, 1.797], [3.542, 10.56, 3.556], [12.408, 13.683, 4.13], [7.078, 2.652, 7.925], [6.238, 2.62, 14.296], [10.124, 7.744, 11.735], [10.028, 5.418, 14.058], [13.492, 8.447, 0.734], [9.593, 1.38, 10.093], [6.221, 4.976, 5.928]], "Te": [[7.788, 5.018, 11.172], [12.288, 8.185, 8.64], [1.56, 1.707, 4.982], [6.243, 10.934, 0.351], [13.836, 2.897, 14.13], [0.801, 3.938, 10.985], [13.343, 1.427, 1.878], [2.899, 1.241, 1.447], [13.37, 6.162, 7.108], [2.974, 2.671, 12.097], [1.404, 7.539, 8.498], [13.499, 11.212, 7.167], [12.801, 0.806, 9.635], [1.084, 12.682, 6.347], [0.628, 11.306, 10.119], [0.429, 2.208, 8.813], [3.869, 3.246, 5.094], [14.297, 3.681, 4.317], [2.552, 7.931, 11.031], [9.674, 2.136, 1.757], [13.057, 10.488, 11.854], [8.473, 6.474, 8.588], [4.457, 4.563, 2.583], [9.759, 8.132, 6.375], [0.611, 13.528, 13.339], [10.896, 11.98, 11.143], [1.869, 6.423, 13.559], [4.344, 13.637, 0.464], [5.043, 6.505, 10.778], [3.648, 3.566, 8.281], [4.581, 5.818, 13.483], [8.254, 5.414, 3.127], [9.943, 13.589, 7.219], [1.142, 7.454, 3.386], [9.283, 0.662, 5.092], [7.869, 7.914, 4.314], [12.228, 2.701, 5.951], [11.824, 4.225, 10.579], [3.793, 13.802, 11.507], [5.718, 8.478, 7.992], [1.863, 4.997, 1.781], [9.171, 10.409, 9.566], [7.091, 10.814, 11.365], [2.662, 5.675, 6.745], [3.944, 14.457, 8.814], [3.572, 10.175, 7.402], [6.915, 1.89, 1.971], [11.006, 5.225, 5.854], [3.057, 11.153, 11.489]]}}, "run_times": ["melt and quench on a learned NEP in LAMMPS, and an anneal on PET-MAD-S 1.6, 6 runs (98 to 102 atoms): 640 to 692 s each on 4 vCPUs (Intel Xeon).", "r²SCAN+rVV10 relaxation in VASP, 6 runs (98 to 102 atoms): 961 to 2,237 s each on 16 vCPUs (AMD EPYC, Intel Xeon).", "r²SCAN response to a field in VASP, 3 runs (98 to 102 atoms): 2,964 to 3,318 s each on 16 vCPUs (AMD EPYC).", "r²SCAN+rVV10 force constants in VASP, 3 runs (98 to 102 atoms): 837 to 1,898 s each on 16 vCPUs (AMD EPYC).", "r²SCAN+rVV10 elastic constants in VASP, 6 runs (98 to 102 atoms): 1,102 to 1,830 s each on 16 vCPUs (AMD EPYC, Intel Xeon).", "HSE06 levels in VASP, 4 runs (98 to 102 atoms): 146 to 364 s each on 16 vCPUs (AMD EPYC, Intel Xeon).", "r²SCAN optical spectrum in VASP, 4 runs (98 to 102 atoms): 619 to 837 s each on 16 vCPUs (AMD EPYC, Intel Xeon).", "r²SCAN response to a field in VASP, with no result: 105 s on 16 vCPUs (AMD EPYC)."]}